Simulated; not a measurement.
{"formula": "K2BaCeSe4", "space_group": "P2/m", "property": "refractive index and optical absorption", "method": {"name": "r²SCAN+rVV10 by independent particles, moved to HSE06's gap, without excitons, local fields, phonons or spin–orbit coupling", "program": "dft", "known_error": "In our tests on 54 crystals with direct gaps over 1.2 eV, it missed the refractive index measured below the gap by 3% on average, while Abbe numbers were about a quarter too high, and absorption near the edge was often only half the measured."}, "notes": ["The onsets share the error of HSE06's gap. In our three tests on gaps that end in an empty f level, HSE06 without spin–orbit coupling lay 0 to 1.1 eV above the measured optical gap.", "Coordinates of k are in the reciprocal axes of the conventional cell.", "The remaining notes are on the crystal's structure and ground state.", "r²SCAN leaves the 4f electron of trivalent Ce at the Fermi level, which can make an insulator a metal. A partly filled 4f shell has several states in r²SCAN, and a calculation can end in one that is up to 0.1 eV per atom above the lowest."], "caution": "Some of these results are doubtful; see the notes after them.", "structure": {"cell": {"a": 7.85, "b": 4.445, "c": 7.919, "beta": 108.81}, "sites": [["K", "1a", 0, 0, 0], ["K", "1e", 0.5, 0.5, 0], ["Ba", "1f", 0, 0.5, 0.5], ["Ce", "1g", 0.5, 0, 0.5], ["Se", "2m", 0.2771, 0, 0.7178], ["Se", "2n", 0.2887, 0.5, 0.2897]], "relaxed_in": "r²SCAN+rVV10", "starting_structure": "a calculated one from the Alexandria database"}, "values": {"refractive_index_at_long_wavelengths": 2.28, "electronic_permittivity": 5.22, "refractive_index_at_589_nm": 2.75, "refractive_index_at_589_nm_by_polarisation": {"at 35° from c": 2.4, "along b": 2.88, "at 16° from a": 2.96}, "birefringence_at_long_wavelengths": 0.23, "birefringence_at_589_nm": 0.56, "abbe_number": null, "onset_of_direct_absorption_at_1_per_μm_eV": 2.0, "onset_above_band_gap_eV": 0.42, "onset_of_direct_absorption_at_10_per_μm_eV": 2.38, "direct_absorption_at_589_nm_per_μm": 3.6, "efficiency_of_an_ideal_solar_cell_0.5_μm_thick_by_direct_absorption_percent": 17.4}, "ground_state": {"method": "r²SCAN+rVV10", "program": "dft", "energy_above_hull_meV_per_atom": 32, "magnetic_order": "none"}, "notes_on_the_results": {"notes": ["Every transition is moved up by 0.99 eV, which makes the least direct gap 1.84 eV, as in HSE06. The band gap in HSE06 is 1.59 eV, and without phonons nothing is absorbed between the two.", "The transition across r²SCAN+rVV10's least direct gap, at the zone-boundary point k = (0.5, 0, −0.5), is forbidden or nearly so: its Kane energy 2|p|²/m is under 0.01 eV. The first transition at that point whose mean Kane energy is 1 eV or more lies 2.85 eV higher.", "Some polarisation reaches 1 per μm at 1.96 eV, and at 2.22 eV all of them do, a spread of 0.26 eV. The first polarisation lies along b and the last at 29° from c, 90° apart.", "Up to 9 eV, the mean ε₂, smoothed by 0.1 eV, has peaks of 3.5 at 2.6 eV, 3.4 at 4.1 eV, 4.1 at 5.2 eV and 6.5 at 7.9 eV.", "Light of 589 nm lies above the direct gap, so the index there is the real part of a complex one, which we haven't tested and which can change fast with the wavelength. The mean index rises by 0.0557 from 656 to 486 nm, for an Abbe number of 31.5, which doesn't count, since the crystal absorbs at or near those wavelengths.", "Sunlight (AM1.5G) offers 25.9 mA/cm² above the band gap of 1.59 eV, of which a film 500 nm thick on a mirror, with no reflection at its front, absorbs 14.8 by direct transitions. With only the radiative loss of a perfect absorber with that gap, a film's efficiency would be 17.4%. That is as uncertain as the absorption near the edge.", "The shift exceeds the gap that it corrects, so the strength of the absorption near the edge is uncertain. r²SCAN+rVV10 misplaces the f levels of Ce, so the transitions from or to them are unreliable.", "Spin–orbit coupling, which is left out, narrows the least direct gap by 0.20 eV, and may move the onsets by as much. The absorption at 589 nm could then be much stronger.", "The remaining notes are on the crystal's structure and ground state.", "At its size, the gap in r²SCAN+rVV10 is typically 20 to 40% too narrow, by our tests, and can be under half the real one.", "Its Ce comes out tetravalent, with no moment, which is doubtful in a compound without N, O, F or Cl: in our tests Ce was trivalent in all 30 such compounds that had a gap and a measured structure, though most of their formulas ask for that. So the real crystal, if it exists, may have moments on Ce, and then a narrower gap or none, whatever the method's usual error."]}, "run_times": {"this_property": ["HSE06 single point with band energies (8 atoms, 54 k-points, bands at 9 k-points): 4.0 min on 16 vCPUs (Intel Xeon).", "r²SCAN+rVV10 single point with independent-particle optics (8 atoms, 120 k-points, 60-point k-mesh for the optics, 115 bands, k·p interpolation between the k-points): 1.8 min on 4 vCPUs (Intel Xeon).", "r²SCAN+rVV10 single point with independent-particle optics (8 atoms, 120 k-points, 1 k-point for the optics, 31 empty bands): 91 s on 4 vCPUs (Intel Xeon).", "Together these used 77 vCPU-minutes."]}}